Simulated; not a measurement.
{"formula": "WPd4Cu", "space_group": "Pmmm", "property": "optical response and colour of a metal", "method": {"name": "r²SCAN", "program": "dft", "known_error": "In our tests on 21 metals, its reflectance near 633 nm missed the measured one by 4 percentage points in the median, but by 19 to 28 in copper, TiN and AuAl₂, and in an earlier test by 38 in VN."}, "notes": ["The spectrum is that of independent particles, without local fields or spin–orbit coupling. The free electrons' damping isn't calculated, but taken as 0.1 eV. The transitions between bands are smeared by 0.1 eV, and their lifetimes, which would smooth peaks and dips, are left out.", "A reflectance is a flat surface's at normal incidence, and the colour is that of its mirror reflection in daylight. They and ε are means over polarisations. The film is free-standing and has that mean ε, and the sunlight is AM1.5G. The sphere is far smaller than the wavelength, and a value for a range is a mean over photon energy.", "The lowest plasmon is taken as the first energy at which ε₁ rises through zero with an ε₂ under 2, or under 5 if that zero is sharp. The strongest peak of energy loss can lie far higher. Over 8 eV ε₁ often grazes zero, so the plasmon can be many eV wide, and another zero could have counted. Its energy hasn't been tested against measurement."], "values": {"unscreened_plasma_energy_of_free_electrons_eV": 5.3, "least_unscreened_plasma_energy_over_polarisations_eV": 4.27, "polarisation_of_plasmon_and_onset": "along a", "lowest_plasmon_eV": 9.36, "interband_onset_eV": null, "reflectance_percent": {"450 nm": 63, "550 nm": 63, "633 nm": 63, "650 nm": 64}, "permittivity_at_633_nm": {"ε1": -4.3, "ε2": 30}, "interband_ε2": {"0.5 eV": 46, "0.75 eV": 39, "1 eV": 46, "1.25 eV": 51, "1.5 eV": 40, "2 eV": 30, "3 eV": 20, "5 eV": 6.0}, "plasmonic_quality_−ε1/ε2_at_633_nm": 0.14, "colour_CIELAB": {"L*": 84, "a*": 0, "b*": 0, "C*": 0}, "sunlight_absorbed_by_an_opaque_piece_percent": 33, "daylight_through_a_10_nm_film_percent": 14, "width_of_hyperbolic_range_eV": 0.0, "absorption_of_a_small_sphere_in_water_um2_per_um3": {"400 to 700 nm": 10, "700 to 1350 nm": 3.2}, "mean_interband_ε2_from_800_to_2500_nm": 44}, "structure": {"cell": {"a": 2.746, "b": 3.921, "c": 8.044}, "sites": [["W", "1a", 0, 0, 0], ["Pd", "2q", 0, 0, 0.3338], ["Pd", "2t", 0.5, 0.5, 0.1667], ["Cu", "1h", 0.5, 0.5, 0.5]], "relaxed_in": "r²SCAN", "starting_structure": "a calculated one from the Alexandria database"}, "ground_state": {"method": "r²SCAN", "program": "dft", "energy_above_hull_meV_per_atom": 43, "magnetic_order": "none"}, "notes_on_the_results": {"notes": ["The free electrons' plasma energy is 5.30 eV (6.6 along a, 4.7 along b and 4.3 along c). The plasmon is given for light polarised along a, where the crystal conducts best. With the transitions between bands, the lowest plasmon lies at 9.36 eV, where that polarisation's ε₁ rises through zero and ε₂, with the free electrons' part, is 1.9.", "Up to 8 eV, the mean ε₂ of the transitions between bands has a local peak of 52 at 1.2 eV. For light polarised along a, the ε₂ of the transitions between bands is already over 1 at 0.3 eV, the lowest energy that is looked at, so no onset is given. A clear window, in which it stays under 1 just above the plasmon, is looked for only where the plasmon lies under 5 eV.", "At 633 nm, by axis, ε is −8.4 + 22i along a, 3.7 + 34i along b and −8.3 + 35i along c. Depending on the polarisation, it reflects 63% along a, 60% along b and 67% along c, a contrast of 6 points by the unrounded values.", "The absorption of a small sphere of it in water has no strong, clear peak between 0.5 and 5 eV, but rises to 88 μm² per μm³ by 5 eV. The sphere's plasmon needs ε₁ near −3.5 and a small ε₂.", "From 0.72 eV to 1.60 eV, ε₁ is negative for one polarisation and positive for another, and that is the widest of several such stretches. But to count as hyperbolic it has to be larger in size than ε₂ in both, and no such range is 0.05 eV wide. Within that stretch it comes nearest at 0.85 eV, where ε is −25 + 51i along a, −1.0 + 49i along b and 18 + 36i along c."]}, "run_times": {"this_property": ["r²SCAN single point with independent-particle optics (6 atoms, 672 k-points, 336-point k-mesh for the optics, 109 bands, k·p interpolation between the k-points): 84 s on 4 vCPUs (AMD EPYC)."]}}